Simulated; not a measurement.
{"formula": "FrAl(SO4)2", "space_group": "P-3", "property": "electric field gradients and quadrupole couplings", "method": {"name": "r²SCAN", "program": "our DFT code", "known_error": "In our tests on 74 crystals, 83 quadrupole couplings of various elements lay typically 10% from the measured ones, and within 25% four times in five, though small ones can be far off."}, "notes": ["The gradients are for atoms at rest. Vzz is the tensor's principal value of largest size. A coupling is the size of eQVzz/h, for the isotope's tabulated quadrupole moment Q (Stone, IAEA, INDC(NDS)-0833, 2021). A site's number counts its element's sites in the structure's order.", "We haven't compared a gradient at Fr with measurement, so the known error doesn't cover it.", "The values leave out spin–orbit coupling.", "The remaining notes are on the crystal's structure and ground state.", "Nearly all the compounds of Fr from which the hull is built are copies of like elements' compounds, so a missing competing phase is likelier than usual.", "The gap in r²SCAN is typically 20 to 30% too narrow, by our tests."], "values": {"sites": {"Fr": {"Vzz_1e21_V_per_m2": 3.91, "asymmetry": 0.0}, "Al": {"Vzz_1e21_V_per_m2": 0.164, "asymmetry": 0.0, "Vzz_axis": "along c", "isotope": "27Al", "quadrupole_coupling_size_MHz": 0.581, "highest_NQR_line_MHz": 0.174}, "S": {"Vzz_1e21_V_per_m2": -3.17, "asymmetry": 0.0, "isotope": "33S", "quadrupole_coupling_size_MHz": 5.31, "highest_NQR_line_MHz": 2.66}, "O1": {"Vzz_1e21_V_per_m2": 13.1, "asymmetry": 0.0, "isotope": "17O", "quadrupole_coupling_size_MHz": 8.1, "highest_NQR_line_MHz": 2.43}, "O2": {"Vzz_1e21_V_per_m2": 15.0, "asymmetry": 0.14, "isotope": "17O", "quadrupole_coupling_size_MHz": 9.27, "highest_NQR_line_MHz": 2.77}}}, "structure": {"cell": {"a": 4.796, "c": 9.085}, "sites": [["Fr", "1a", 0, 0, 0], ["Al", "1b", 0, 0, 0.5], ["S", "2d", "1/3", "2/3", 0.3241], ["O", "2d", "1/3", "2/3", 0.1642], ["O", "6g", 0.0764, 0.35, 0.3784]], "relaxed_in": "r²SCAN", "starting_structure": "a guess, made by putting other elements into another crystal's structure, with its cell estimated from like compounds, by learned potentials and a fit to DFT's volumes"}, "ground_state": {"method": "r²SCAN", "program": "our DFT code", "energy_above_hull_meV_per_atom": 0, "magnetic_order": "none"}, "repeats": [{"of": "a calculation of field gradients", "report": ["Electric field gradients at Al, by VASP in r²SCAN, for the crystal at rest. Vzz is the tensor's principal value of largest size, in 10²¹ V/m², and η its asymmetry. C_Q is the size of eQVzz/h, for ²⁷Al, which has spin 5/2 and Q = +146.6 mb. Every atom is held where it was in our DFT code's calculation of the field gradients.", "Al: Vzz = +0.145 along c and η = 0, so ²⁷Al has C_Q = 0.514 MHz and its highest NQR line at 0.154 MHz.", "Vzz at other sites: Fr +3.76, S −3.47, O1 +13.4, O2 +15.3.", "In our tests in r²SCAN, gradients of under 10²¹ V/m² differed between the two codes by 0.09 × 10²¹ or more at one site in ten.", "The number of sites follows from the structure, which the repeat holds, so it isn't checked."]}], "notes_on_the_results": {"notes": ["By Löwdin's projections, Al's p orbital along the axis of Vzz holds 0.42 electrons, and the two across it 0.41 each on average. These counts move charge from anions to cations, so they compare only between sites with like neighbours, and to about 0.03 electron. In our tests an imbalance of under 0.2 electron followed the gradient poorly."]}, "run_times": {"this_property": ["Our DFT code, r²SCAN single point with electric field gradients (12 atoms, 243 k-points): 8 s on 4 vCPUs (AMD EPYC).", "Our DFT code, r²SCAN single point (12 atoms, 243 k-points): 10 s on 4 vCPUs (AMD EPYC).", "Together these used 72 vCPU-seconds."]}}